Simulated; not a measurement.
{"formula": "Sr3Ru2O9", "space_group": "P-1", "property": "relaxed structure and formation energy", "method": {"name": "r²SCAN", "program": "dft", "known_error": "On oxides and halides in our tests, it missed measured formation enthalpies by 0.07 eV per atom and volumes by 1% on average. Its competing phases and elements may have used any of our builds. Put on one zero, their energies agreed within 0.13 meV per atom in nine of ten, but about one magnetic run in fifty ended in another state."}, "notes": ["A learned potential took the relaxation's first steps, and DFT finished it. No distortion of lower symmetry was looked for, except any that an order of spins or orbitals brings, so the crystal may be unstable against one.", "The hull is built from a list of measured and predicted phases of these elements, in the same method. Most of those were relaxed by a learned potential and then loosely by DFT, which in a few left the potential's cell as it was.", "In our tests the cohesive energies of 22 transition metals missed by 0.4 eV per atom on average, and a compound carries its elements' errors in proportion.", "A label such as Sr1 counts that element's sites, in the structure's order.", "The formation energy is relative to fcc Sr (ferromagnetic in r²SCAN, unlike the real metal; the moments lower that metal by about 8 meV per Sr atom), hcp Ru and O₂ molecules.", "Our list of phases has no other structure of this formula, so none was compared.", "The calculation leaves out spin–orbit coupling, which is strong on Ru, and can change or remove the moments, and with them the order and any gap.", "r²SCAN can choose the wrong magnetic order, or give one to a crystal that really has none."], "caution": "Some of these results are doubtful; see the notes after them.", "structure": {"cell": {"a": 6.968, "b": 8.149, "c": 14.132, "alpha": 80.15, "beta": 85.49, "gamma": 80.95}, "sites": [["Sr", "2i", 0.0997, 0.2649, 0.1967], ["Sr", "2i", 0.1133, 0.2474, 0.6919], ["Sr", "2i", 0.2527, 0.017, 0.4412], ["Sr", "2i", 0.259, 0.0308, 0.943], ["Sr", "2i", 0.386, 0.5118, 0.3785], ["Sr", "2i", 0.3939, 0.5065, 0.8784], ["Ru", "2i", 0.1411, 0.6515, 0.5816], ["Ru", "2i", 0.143, 0.6554, 0.0782], ["Ru", "2i", 0.3421, 0.8416, 0.1836], ["Ru", "2i", 0.3464, 0.8435, 0.6823], ["O", "2i", 0.0325, 0.7467, 0.472], ["O", "2i", 0.0386, 0.7654, 0.969], ["O", "2i", 0.0399, 0.4487, 0.3424], ["O", "2i", 0.0597, 0.8574, 0.1423], ["O", "2i", 0.0637, 0.8703, 0.6387], ["O", "2i", 0.0681, 0.4418, 0.8677], ["O", "2i", 0.2599, 0.8525, 0.3063], ["O", "2i", 0.2654, 0.8806, 0.8001], ["O", "2i", 0.2767, 0.4479, 0.5521], ["O", "2i", 0.283, 0.4567, 0.0572], ["O", "2i", 0.2901, 0.6061, 0.2044], ["O", "2i", 0.2982, 0.6108, 0.7082], ["O", "2i", 0.3594, 0.0481, 0.1173], ["O", "2i", 0.3768, 0.0404, 0.606], ["O", "2i", 0.3815, 0.7508, 0.5499], ["O", "2i", 0.3882, 0.2232, 0.3005], ["O", "2i", 0.3917, 0.7665, 0.0485], ["O", "2i", 0.3964, 0.2241, 0.7948]], "relaxed_in": "r²SCAN", "before_relaxation": {"source": "a calculated one from the Alexandria database", "space_group": "R-3c", "cell": {"a": 9.727, "c": 13.653}, "sites": [["Sr", "18e", 0.3294, 0, 0.25], ["Ru", "12c", 0, 0, 0.1455], ["O", "18e", 0.8455, 0, 0.25], ["O", "36f", 0.0016, 0.1696, 0.4156]]}}, "values": {"formation_energy_eV_per_atom": -2.005, "energy_above_hull_meV_per_atom": 18, "cohesive_energy_eV_per_atom": 5.12, "band_gap_eV": 0.22, "gap_is_direct": false, "least_direct_gap_eV": 0.28, "density_g_per_cm3": 5.19, "volume_Å3_per_atom": 13.92, "magnetic_order": "ferrimagnetic", "kind_of_order_is_decided_in_this_method": false, "net_moment_μB_per_formula_unit": 2.0, "dimensions_of_bonding": 3, "is_polar": false, "nearest_neighbours_Å": {"Ru–O": 1.77, "Sr–O": 2.43}, "neighbours": {"Sr1": "9 O at 2.53 to 3.08 Å [1 more O at 3.28 Å]", "Sr2": "10 O at 2.51 to 3.22 Å [2 more O at 3.36 to 3.46 Å]", "Sr3": "9 O at 2.50 to 3.12 Å [1 more O at 3.43 Å]", "Sr4": "10 O (8 at 2.49 to 2.80 and 2 at 3.17 to 3.24 Å) [1 more O at 3.42 Å]", "Sr5": "9 O (8 at 2.50 to 2.81 and 1 at 3.22 Å) [2 more O at 3.35 to 3.40 Å]", "Sr6": "8 O at 2.43 to 3.08 Å [1 more O at 3.32 Å]", "Ru1, Ru2, Ru3 and Ru4": "6 O at 1.77 to 2.12 Å [RuO₆ octahedron, uneven bonds, angles 72 to 111°]", "O1": "1 Ru at 1.78 Å and 4 Sr at 2.59 to 3.22 Å", "O2, O3, O9, O10, O13, O14, O16 and O18": "1 Ru at 1.79 to 1.87 Å and 3 Sr at 2.50 to 2.80 Å", "O4, O11 and O15": "2 Ru at 1.96 to 2.12 Å (89 to 90° apart) and 2 Sr at 2.52 to 2.62 Å", "O5, O12 and O17": "2 Ru at 1.95 to 2.12 Å (87 to 90° apart) and 3 Sr (2 at 2.49 to 2.65 and 1 at 3.08 to 3.17 Å)", "O6": "1 Ru at 1.83 Å and 3 Sr (1 at 2.43, 1 at 2.54 and 1 at 3.14 Å)", "O7": "1 Ru at 1.80 Å and 3 Sr (1 at 2.50, 1 at 2.81 and 1 at 2.84 Å)", "O8": "1 Ru at 1.77 Å and 4 Sr (1 at 2.53 and 3 at 2.97 to 3.18 Å)"}, "shortest_distances_of_other_pairs_Å": {"Ru–Ru": 2.86, "Sr–Ru": 3.34, "Sr–Sr": 3.76}, "lowest_mixture_of_other_formulas": [{"formula": "Sr7Ru4O19", "space_group": "C2/m", "share_of_atoms": 0.536, "formation_energy_eV_per_atom": -2.107, "structure_is_by_analogy": true}, {"formula": "Sr5Ru4O15", "space_group": "P-3c1", "share_of_atoms": 0.429, "formation_energy_eV_per_atom": -2.084, "structure_is_by_analogy": true}, {"formula": "O2", "space_group": "C2/m", "share_of_atoms": 0.036, "formation_energy_eV_per_atom": -0.028, "structure_is_from": "the Materials Project"}], "energy_above_that_mixture_meV_per_atom": 18}, "notes_on_the_results": {"notes": ["The crystal's relaxation began in space group R-3c with 28 atoms in the primitive cell, and didn't keep that symmetry.", "The magnetic order is undecided, since the orders that were compared may have ended in different structures or states.", "The band gap is indirect, from a point near k = (0.31, 0.51, 0.35) to the zone-boundary point k = (0.5, 0, 0.5). Both edges of the gap belong to the majority spin. The least direct gap within one spin lies at a point near k = (0.33, −0.39, 0.39). Here k is in the reciprocal axes of the conventional cell.", "Without a U, the gap in r²SCAN of a compound with moments on an open d shell can be several times too narrow."]}, "run_times": {"relaxation_and_ground_state": ["The learned potential PET-MAD, first guess at the structure, which DFT may not use (28 atoms): 20 s on 4 vCPUs (Intel Xeon).", "r²SCAN single point, 19 runs: from 17 s (28 atoms, 108 k-points, light settings) to 5.9 min (56 atoms, 18 k-points, spin-polarised, light settings) on 4 vCPUs, summing to 50 min.", "r²SCAN single point, 44 runs (spin-polarised): from 8 s (28 atoms, 100 k-points, light settings) to 4.5 min (56 atoms, 60 k-points) on 16 vCPUs, summing to 35 min.", "r²SCAN relaxation, 19 runs (spin-polarised): from 10 s (28 atoms, 112 k-points, 2 steps) to 19 min (56 atoms, 64 k-points, 30 steps) on 16 vCPUs, summing to 47 min.", "r²SCAN single point with band energies, 2 runs (56 atoms, 60 k-points, spin-polarised): 3.5 min (bands at 52 k-points) and 4.9 min (bands at 109 k-points) on 16 vCPUs (Intel Xeon).", "Together these used 27 vCPU-hours."]}}